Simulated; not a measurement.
{"step": "Al(CH3)3F* → Al(CH3)2F* + CH3*", "face": "RuAl(100)", "about": "Part of a network of reactions for the thermal atomic layer deposition of RuAl on itself. The slab was cut from the crystal at rev-vdW-DF2's lattice (a = 2.993 Å), and is 8.8 Å thick, with its lowest 57% of atoms held and Al outermost. In rev-vdW-DF2 it had the lowest surface energy of 8 endings of 5 low-index faces that aren't polar, each in its smallest cell, at chemical potentials midway between those of the film's equilibria with its two neighbouring solids. In rev-vdW-DF2's tests of this slab with Cl, CO and an adatom, a finer k-mesh than the energies' moved an energy of adsorption by up to 0.02 eV (0.9%), a wider cell (where the site was the same) by 0.02 eV (0.9%), and more held layers by 0.02 eV (1.2%), where the percentages are of those energies' mean size.", "method": "Plane-wave PAW DFT in our DFT code. rev-vdW-DF2 made the structures and vibrations, from starts that learned potentials proposed, and r²SCAN+rVV10, optB88-vdW and RPBE are single points on those structures. optB88-vdW is close kin to rev-vdW-DF2, so their agreement shows little, and RPBE has no dispersion, so it binds large fragments too weakly. A star marks what is adsorbed. Each fragment is alone in its cell on a clean face, where a film that grows is crowded and rough. Energies are electronic, with no zero-point energy unless they say so. The slab is Al48Ru36, with its lowest 48 atoms held, in a cell of 1.07 nm² by 25 Å, with a dipole correction. Its k-mesh is 2×2 shifted for structures and 3×3 for energies, which are extrapolated from a Gaussian smearing of 0.2 eV. Each energy had a search for lower electronic states. rev-vdW-DF2's also tested for a magnet, and the other methods have spin only where it found one. Wavenumbers are with the slab held still, so by the reduced mass the stretch of a bond to one of its atoms is too low, by up to about half where that atom is much the lighter. Reactants and products are each at their lowest found, and apart, from runs that aren't among those timed here. Atoms count as bonded within 1.22 times the sum of their covalent radii plus 0.1 Å, and hollows of different stacking aren't told apart.", "search": "The learned potential PET-MAD began 18 scans and 40 guesses with the bonds half made, and refined the lowest, which it also tried at 24 other places. Another learned potential climbed from 32 copies of the lowest tops. DFT tried 2 of the lowest paths, and a lower one may exist. Moves between sites and conformers are taken to be faster than the step. One calculator jumped between all these structures, which is the likely cause of any warning on its trajectory's energy.", "known_errors": ["Against 15 barriers of small molecules on Ru, Rh, Ir and NiAl, derived from measurements (three are those of functionals that match molecular beams, one of them RPBE), the mean absolute error was 0.41 eV (46% of the mean size) in rev-vdW-DF2, 0.50 (55%) in r²SCAN+rVV10, 0.35 (39%) in optB88-vdW and 0.16 (18%) in RPBE. On average rev-vdW-DF2 put the 7 from the gas 0.56 eV (77%) too low, the 5 splittings on the surface 0.29 eV (31%) too low and the 3 recombinations 0.28 eV (22%) too high. In rev-vdW-DF2, 29 differences between them of over 0.2 eV (0.87 on average) were 58% off, and 86% had the right sign. So rev-vdW-DF2 missed our pass mark (0.2 eV and 25%, with differences under 50% off and 85% right in sign). RPBE met it. Trends between faces are barely tested. No measured case had a halogen, a precursor or a large ligand, or was on Mo or a silicide.", "In all 26 whole reactions that were checked against tabulated enthalpies (of metal halides, carbonyls and RuO₄), all four methods put the way from the gaseous precursor to the film too far uphill, by a mean 1.6 to 1.9 eV a molecule (47% to 57% of the mean size). Their spread doesn't show this error, and how it's shared among the steps is unknown.", "A random 162 steps were searched again on PET-MAD alone, about three times as hard and from another seed. In rev-vdW-DF2 its top was over 0.1 eV lower (about 14% of a typical barrier) in 24, and that much higher in 11. Only 10 of the lower ones were converged saddles that lead to the products, and those were at most 0.5 eV lower.", "As a test of the program alone, VASP made r²SCAN+rVV10 single points on the same structures for 1099 steps of smaller fragments without spin. Its barriers differed from our DFT code's by a mean 0.004 eV (0.6% of their mean size), and by at most 0.03."], "outcome": "The top is a saddle that was converged on DFT's forces, with a negative curvature along its mode. DFT relaxations from its two sides gave the structures before and after it. Those could stop at 0.05 eV/Å, so either may be a shelf and no true minimum.", "top_above_the_reactants_eV": {"rev-vdW-DF2": 0.09, "r²SCAN+rVV10": 0.15, "optB88-vdW": 0.06, "RPBE": 0.05, "range": "0.10 eV, of values near zero (0.09 eV without RPBE)"}, "reaction_energy_eV": {"rev-vdW-DF2": -0.18, "r²SCAN+rVV10": -0.04, "optB88-vdW": -0.26, "RPBE": -0.45, "range": "0.41 eV, 176% of their mean size (0.22 eV without RPBE)", "signs": "agree"}, "rates": {"about": "By transition-state theory, at kT/h over the highest in free energy of the top and the two sides, with no tunnelling, diffusion or count of equivalent paths. Where two fragments meet, a constant is per site, and is to be multiplied by both coverages. The adsorbate's atoms vibrate harmonically on a rigid slab, with imaginary modes and those under 50 cm⁻¹ raised to that, which understates the entropy of what is loosely bound.", "°C": [200, 300, 400], "forward": {"rev-vdW-DF2_zero_point_change_to_the_top_eV": 0.01, "rev-vdW-DF2_prefactor_over_the_top_at_300_°C_per_s": "2.8e+12", "log10_rate_constant_per_s": {"rev-vdW-DF2": [11.4, 11.6, 11.7], "r²SCAN+rVV10": [10.8, 11.1, 11.3], "optB88-vdW": [11.7, 11.9, 11.9], "RPBE": [11.8, 11.9, 12.0], "range": [1.0, 0.8, 0.7], "range_without_RPBE": [0.9, 0.8, 0.6]}}, "backward": {"rev-vdW-DF2_zero_point_change_to_the_top_eV": 0.02, "rev-vdW-DF2_prefactor_over_the_top_at_300_°C_per_s": "1.9e+11", "log10_rate_constant_per_s": {"rev-vdW-DF2": [8.2, 8.7, 9.1], "r²SCAN+rVV10": [9.1, 9.5, 9.7], "optB88-vdW": [7.7, 8.3, 8.7], "RPBE": [5.7, 6.6, 7.3], "range": [3.4, 2.9, 2.4], "range_without_RPBE": [1.4, 1.2, 1.0]}}}, "in_rev-vdW-DF2": {"apart": {"Al(CH3)3F*": "Al to 4 Al and 1 Ru; C to 1 Al (×3); F to 1 Al", "Al(CH3)2F*": "Al to 4 Al and 1 Ru; C to 1 Al; F to 1 Al", "CH3*": "C to 1 Al"}, "along_the_path": {"before": {"eV_against_the_top_on_the_structures_mesh": -0.09, "parting_Al1–C6_Å": 2.09, "bonded": "Al to 4 Al and 1 Ru; C to 1 Al (×3); F to 1 Al"}, "top": {"eV_against_the_top_on_the_structures_mesh": 0.0, "parting_Al1–C6_Å": 2.57, "bonded": "Al to 4 Al and 1 Ru; C to 1 Al (×2); F to 1 Al"}, "after": {"eV_against_the_top_on_the_structures_mesh": -0.02, "parting_Al1–C6_Å": 3.03, "bonded": "Al to 4 Al and 1 Ru; C to 1 Al (×2); F to 1 Al"}}, "at_the_top": {"bonds_to_the_slab_Å": {"Al1–Al(s)": [2.61, 2.72, 2.73, 2.75], "Al1–Ru(s)": [2.62], "C6–Al(s)": [2.09], "C10–Al(s)": [2.17], "F14–Al(s)": [1.9]}, "own_bonds_Å": {"Al1–C2": 2.02, "Al1–C10": 2.26, "Al1–F14": 1.87}, "bader_charge_e": -1.15, "bader_charges_e": {"Al1": 2.18, "C2": -0.72, "C6": -0.72, "C10": -0.81, "F14": -0.95}, "work_function_eV": {"clean": 3.36, "with_it": 3.55}, "d_band_centre_of_the_bonded_atoms_when_clean_eV": -1.24, "largest_move_of_a_slab_atom_Å": 0.3, "wavenumbers_cm-1": "29 89 112 137 141 170 187 211 229 249 277 290 295 338 378 402 434 554 569 589 621 634 653 710 1175 1206 1216 1373 1381 1383 1398 1399 1417 2898 2900 2901 2947 2948 2964 2989 3002 3011", "structure_Å": "Al1 0.00 0.00 1.66; C2 -1.62 -0.47 2.78; H3 -2.04 -1.48 2.64; H4 -1.24 -0.45 3.82; H5 -2.44 0.27 2.74; C6 0.66 -2.40 2.32; H7 0.85 -1.64 3.10; H8 1.56 -3.03 2.38; H9 -0.19 -3.00 2.69; C10 -0.27 2.14 2.34; H11 -1.28 2.41 2.66; H12 0.18 1.60 3.20; H13 0.34 3.05 2.30; F14 1.82 0.26 1.98; Ru(s) 0.08 -0.09 -0.96; Al(s) -2.10 -0.53 0.03; Al(s) 0.54 -2.27 0.24; Al(s) 2.26 0.34 0.14; Al(s) -0.34 2.12 0.18"}}, "doubts": ["Some of these results are doubtful; see the notes after them."], "notes_on_the_results": {"doubts": ["On a rigid slab the saddle has no imaginary mode, so its lowest one is left out of the rates."]}, "run_times": ["a search for a fragment's poses with the learned potential PET-MAD (98 atoms): 551 s on 16 vCPUs (AMD EPYC).", "a search for a step's saddles with the learned potential PET-MAD (98 atoms): 1,372 s on 16 vCPUs (Intel Xeon).", "rev-vdW-DF2 search for a saddle and its ends in our DFT code, with the learned potential PET-MAD choosing the steps, 2 runs (98 atoms): 231 to 575 s each on 16 vCPUs (AMD EPYC).", "rev-vdW-DF2 relaxation of a slab in our DFT code (84 atoms): 28 s on 16 vCPUs (AMD EPYC).", "rev-vdW-DF2 single point on a slab in our DFT code, with a search for lower electronic states, 3 runs (84 to 98 atoms): 19 to 236 s each on 16 vCPUs (AMD EPYC).", "r²SCAN+rVV10 single point on a slab in our DFT code, with a search for lower electronic states, 2 runs (84 to 98 atoms): 89 to 109 s each on 16 vCPUs (AMD EPYC).", "optB88-vdW single point on a slab in our DFT code, with a search for lower electronic states, 2 runs (84 to 98 atoms): 42 to 46 s each on 16 vCPUs (AMD EPYC).", "RPBE single point on a slab in our DFT code, with a search for lower electronic states, 2 runs (84 to 98 atoms): 21 to 30 s each on 16 vCPUs (AMD EPYC).", "searches for saddles and their ends with a learned potential, and not DFT (98 atoms): 23 s on one shared H100.", "rev-vdW-DF2 force constants of an adsorbate by finite differences in our DFT code, 3 runs (98 atoms): 290 to 524 s each on 16 vCPUs (AMD EPYC)."]}